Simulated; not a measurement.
{"formula": "LaPtCuGe2", "space_group": "P4/nmm", "property": "optical response and colour of a metal", "method": {"name": "r²SCAN", "program": "dft", "known_error": "In our tests on 21 metals, its reflectance near 633 nm missed the measured one by 4 percentage points in the median, but by 19 to 28 in copper, TiN and AuAl₂, and in an earlier test by 38 in VN."}, "notes": ["The spectrum is that of independent particles, without local fields or spin–orbit coupling. The free electrons' damping isn't calculated, but taken as 0.1 eV. The transitions between bands are smeared by 0.1 eV, and their lifetimes, which would smooth peaks and dips, are left out.", "A reflectance is a flat surface's at normal incidence, and the colour is that of its mirror reflection in daylight. They and ε are means over polarisations. The film is free-standing and has that mean ε, and the sunlight is AM1.5G. The sphere is far smaller than the wavelength, and a value for a range is a mean over photon energy.", "r²SCAN puts the filled d bands of Cu too high, so any transitions from them begin too low, in a true metal by some tenths of an eV. r²SCAN misplaces the f levels of La, so the transitions from or to them are unreliable.", "The lowest plasmon is taken as the first energy at which ε₁ rises through zero with an ε₂ under 2, or under 5 if that zero is sharp. The strongest peak of energy loss can lie far higher. Over 8 eV ε₁ often grazes zero, so the plasmon can be many eV wide, and another zero could have counted. Its energy hasn't been tested against measurement."], "structure": {"origin_choice": 2, "cell": {"a": 4.328, "c": 10.11}, "sites": [["La", "2c", 0.25, 0.25, 0.2437], ["Pt", "2c", 0.25, 0.25, 0.6254], ["Cu", "2a", 0.75, 0.25, 0], ["Ge", "2b", 0.75, 0.25, 0.5], ["Ge", "2c", 0.25, 0.25, 0.8743]], "relaxed_in": "r²SCAN", "starting_structure": "a calculated one from the Open Quantum Materials Database"}, "values": {"unscreened_plasma_energy_of_free_electrons_eV": 5.06, "least_unscreened_plasma_energy_over_polarisations_eV": 3.93, "polarisation_of_plasmon_and_onset": "across c", "lowest_plasmon_eV": 14.23, "interband_onset_eV": null, "reflectance_percent": {"450 nm": 41, "550 nm": 48, "633 nm": 47, "650 nm": 46}, "permittivity_at_633_nm": {"ε1": 1.2, "ε2": 14}, "interband_ε2": {"0.5 eV": 49, "0.75 eV": 31, "1 eV": 20, "1.25 eV": 17, "1.5 eV": 16, "2 eV": 14, "3 eV": 12, "5 eV": 6.9}, "colour_CIELAB": {"L*": 74, "a*": 0, "b*": 6, "C*": 6}, "sunlight_absorbed_by_an_opaque_piece_percent": 43, "daylight_through_a_10_nm_film_percent": 32, "width_of_hyperbolic_range_eV": 0.0, "absorption_of_a_small_sphere_in_water_um2_per_um3": {"400 to 700 nm": 18, "700 to 1350 nm": 7.9}, "mean_interband_ε2_from_800_to_2500_nm": 24}, "ground_state": {"method": "r²SCAN", "program": "dft", "energy_above_hull_meV_per_atom": 0, "magnetic_order": "none"}, "notes_on_the_results": {"notes": ["The free electrons' plasma energy is 5.06 eV (5.5 across c and 3.9 along c). The plasmon is given for light polarised across c, where the crystal conducts best. That polarisation's ε₁ first rises through zero at 1.85 eV, but with an ε₂ of 14 that is too damped to count as a plasmon. The lowest zero that is sharp, or has little loss, is the plasmon at 14.23 eV.", "For light polarised across c, the ε₂ of the transitions between bands is already over 1 at 0.3 eV, the lowest energy that is looked at, so no onset is given. A clear window, in which it stays under 1 just above the plasmon, is looked for only where the plasmon lies under 5 eV.", "At 633 nm, depending on the polarisation, it reflects 47% across c and 45% along c, a contrast of 2 points.", "The absorption of a small sphere of it in water has no strong, clear peak between 0.5 and 5 eV, but rises to 62 μm² per μm³ by 5 eV. The sphere's plasmon needs ε₁ near −3.5 and a small ε₂.", "From 5.36 eV to 6.39 eV, ε₁ is negative for one polarisation and positive for another, and that is the widest of several such stretches. But to count as hyperbolic it has to be larger in size than ε₂ in both, and no such range is 0.05 eV wide. Within that stretch it comes nearest at 6.16 eV, where ε is 1.3 + 7.5i across c and −0.96 + 7.2i along c.", "The remaining notes are on the crystal's structure and ground state.", "The crystal's relaxation began in space group P2_1/m with 10 atoms in the primitive cell, and ended within 0.03 Å of the higher symmetry of space group P4/nmm."]}, "run_times": {"this_property": ["r²SCAN single point with independent-particle optics (10 atoms, 294 k-points, 90 empty bands, k·p interpolation between the k-points): 40 min on 16 vCPUs (AMD EPYC)."]}}